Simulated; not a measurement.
{"formula": "KSbF5", "space_group": "Cm", "property": "relaxed structure and formation energy", "method": {"name": "r²SCAN", "program": "dft", "known_error": "On oxides and halides in our tests, it missed measured formation enthalpies by 0.07 eV per atom and volumes by 1% on average. Its competing phases and elements may have used any of our builds. Put on one zero, their energies agreed within 0.13 meV per atom in nine of ten, but about one magnetic run in fifty ended in another state."}, "notes": ["A learned potential took the relaxation's first steps, and DFT finished it. No distortion of lower symmetry was looked for, except any that an order of spins or orbitals brings, so the crystal may be unstable against one.", "The values with spin–orbit coupling rest on a further run, with no atom moved. All the others leave it out.", "The hull is built from a list of measured and predicted phases of these elements, in the same method. Most of those were relaxed by a learned potential and then loosely by DFT, which in a few left the potential's cell as it was.", "A label such as K1 counts that element's sites, in the structure's order.", "The formation energy is relative to bcc K, rhombohedral Sb and F₂ molecules.", "The gap of a halide in r²SCAN is typically 25 to 35% too narrow, by our tests."], "caution": "Some of these results are doubtful; see the notes after them.", "structure": {"cell": {"a": 7.554, "b": 7.292, "c": 9.174, "beta": 104.34}, "sites": [["K", "2a", 0, 0, 0], ["K", "2a", -0.0528, 0, 0.5523], ["Sb", "2a", 0.4546, 0, 0.7417], ["Sb", "2a", 0.4865, 0, 0.2815], ["F", "2a", 0.2461, 0, 0.3098], ["F", "2a", 0.2297, 0, 0.8063], ["F", "2a", 0.619, 0, 0.9381], ["F", "2a", 0.7316, 0, 0.2662], ["F", "4b", 0.0568, 0.3182, 0.4351], ["F", "4b", 0.4162, 0.1849, 0.1348], ["F", "4b", 0.4176, 0.2761, 0.7667]], "relaxed_in": "r²SCAN", "before_relaxation": {"source": "a calculated one from the Alexandria database", "space_group": "Cm", "cell": {"a": 9.55, "b": 7.306, "c": 9.649, "beta": 117.76}, "sites": [["K", "2a", 0, 0, 0], ["K", "2a", 0.0234, 0, 0.5789], ["Sb", "2a", 0.4945, 0, 0.7364], ["Sb", "2a", 0.5208, 0, 0.2943], ["F", "2a", 0.3058, 0, 0.2601], ["F", "2a", 0.3243, 0, 0.7957], ["F", "2a", 0.6833, 0, 0.9401], ["F", "2a", 0.7374, 0, 0.3344], ["F", "4b", 0.0737, 0.3153, 0.4544], ["F", "4b", 0.4714, 0.1891, 0.1417], ["F", "4b", 0.4916, 0.2789, 0.775]]}}, "values": {"formation_energy_eV_per_atom": -2.723, "energy_above_hull_meV_per_atom": 39, "cohesive_energy_eV_per_atom": 3.84, "band_gap_eV": 3.81, "gap_is_direct": false, "least_direct_gap_eV": 4.13, "density_g_per_cm3": 3.47, "volume_Å3_per_atom": 17.48, "magnetic_order": "none", "formation_energy_with_spin_orbit_eV_per_atom": -2.716, "band_gap_with_spin_orbit_eV": 3.82, "least_direct_gap_with_spin_orbit_eV": 4.13, "dimensions_of_bonding": 3, "is_polar": true, "nearest_neighbours_Å": {"Sb–F": 1.89, "K–F": 2.61}, "neighbours": {"K1": "9 F (7 at 2.64 to 2.99 and 2 at 3.36 Å) [1 more F at 3.54 Å]", "K2": "8 F (6 at 2.61 to 2.77 and 2 at 3.17 Å) [1 more F at 3.54 Å]", "Sb1": "4 F (1 at 1.92, 1 at 1.93 and 2 at 2.05 Å) [SbF₄, all to one side, with angles of 79, 88, 97 and 157°]", "Sb2": "6 F (3 at 1.89, 1 at 1.90 and 2 at 1.91 Å) [SbF₆ octahedron]", "F1, F3 and F4": "1 Sb at 1.89 to 1.92 Å and 1 K at 2.72 to 2.99 Å", "F2 and F7": "1 Sb at 1.93 to 2.05 Å and 2 K at 2.61 to 2.77 Å", "F5 and F6": "1 Sb at 1.89 to 1.91 Å and 2 K (1 at 2.76 to 2.77 and 1 at 3.17 to 3.36 Å)"}, "shortest_distances_of_other_pairs_Å": {"K–Sb": 3.74}, "lowest_mixture_of_other_formulas": [{"formula": "KSbF6", "space_group": "R-3", "share_of_atoms": 0.571, "formation_energy_eV_per_atom": -2.777, "structure_is_by_analogy": true}, {"formula": "KSbF4", "space_group": "Pmmn", "share_of_atoms": 0.429, "formation_energy_eV_per_atom": -2.741, "structure_is_from": "the Materials Project"}], "energy_above_that_mixture_meV_per_atom": 39}, "notes_on_the_results": {"notes": ["The crystal's relaxation moved far from the starting structure.", "Another structure of this formula, one from Alexandria in space group Cm too but 19% larger in volume, lies 7 meV per atom above the crystal.", "No moments survive from a start with parallel spins.", "The band gap is indirect, from a point near k = (0, 0.8, 0.5) to the zone-boundary point k = (0, 0, 0.5). The least direct gap lies at the zone-boundary point k = (0, 0, 0.5). Here k is in the reciprocal axes of the conventional cell."]}, "run_times": {"relaxation_and_ground_state": ["The learned potential PET-MAD, first guess at the structure, which DFT may not use (14 atoms): 12 s on 4 vCPUs (Intel Xeon).", "r²SCAN single point, 2 runs (14 atoms): 17 s (30 k-points) and 30 s (45 k-points, spin-polarised) on 4 vCPUs (Intel Xeon).", "r²SCAN single point (14 atoms, 192 k-points): 12 s on 16 vCPUs (Intel Xeon).", "r²SCAN relaxation, 2 runs (14 atoms): 13 s (48 k-points, 2 steps) and 23 s (45 k-points, 14 steps) on 16 vCPUs (Intel Xeon).", "r²SCAN single point with band energies (14 atoms, 48 k-points, bands at 75 k-points): 7 s on 16 vCPUs (AMD EPYC).", "r²SCAN single point with band energies (14 atoms, 48 k-points, bands at 15 k-points): 27 s on 4 vCPUs (Intel Xeon).", "r²SCAN+SOC single point with band energies (14 atoms, 30 k-points, bands at 12 k-points): 14 s on 16 vCPUs (Intel Xeon).", "Together these used 24 vCPU-minutes."]}}